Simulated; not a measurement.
{"formula": "Ba4InSbO8", "space_group": "Cmmm", "property": "large polarons", "method": {"name": "r²SCAN, by Fröhlich's model and Feynman's solution of it, from the band masses, the Born charges and the vibrations at Γ", "program": "dft", "known_error": "In our tests on six simple semiconductors and halides, the electrons' coupling lay within 20% of the value that follows from measurements in five (listed by Devreese, arXiv:cond-mat/0004497) and was half of it in CuCl (whose measured phonon we took from memory), and holes, edges of d or f bands and compounds of Pb, Bi or Po weren't tested."}, "notes": ["Spin–orbit coupling is left out. Where an edge is made of the levels of In or Sb, other than s levels, it can change that carrier's mass severalfold, and the other values change with the mass.", "Masses are in electron masses, at the polar phonons' energy from each band edge, and α is the Fröhlich coupling. The model leaves out short-range forces, which can trap a carrier whatever its α.", "Here k is in the reciprocal vectors of the cell that is given.", "The remaining notes are on the crystal's structure and ground state.", "The gap in r²SCAN is typically 20 to 30% too narrow, by our tests."], "structure": {"cell": {"a": 5.903, "b": 13.291, "c": 5.919}, "sites": [["Ba", "4i", 0, 0.3538, 0], ["Ba", "4j", 0, 0.1457, 0.5], ["In", "2a", 0, 0, 0], ["Sb", "2c", 0.5, 0, 0.5], ["O", "4i", 0, 0.1598, 0], ["O", "4j", 0, 0.348, 0.5], ["O", "8o", 0.2608, 0, 0.2641]], "relaxed_in": "r²SCAN", "starting_structure": "a calculated one from the Materials Project"}, "values": {"electron_frohlich_coupling": 2.17, "electron_polaron_binding_meV": 111, "electron_polaron_mass_m_e": 0.63, "hole_frohlich_coupling": null, "hole_polaron_binding_meV": null, "hole_polaron_mass_m_e": null, "mean_longitudinal_polar_phonon_meV": 50}, "ground_state": {"method": "r²SCAN", "program": "dft", "energy_above_hull_meV_per_atom": 0, "magnetic_order": "none"}, "notes_on_the_results": {"notes": ["ε∞ is 3.97 and ε₀ is 18.9, and 1/ε∞ − 1/ε₀, as a mean over directions, is 0.198. The longitudinal polar modes that screen most lie between 22 and 84 meV. One mean stands for them only roughly.", "Electrons, at Γ: the conductivity mass is 0.42, and α uses ⟨√m⟩² = 0.42. Summed over the polar modes, α is 2.17, and with a mean phonon of 50 meV the length √(ħ/2mω) is 13.6 Å. The polaron is bound by 111 meV, and its mass is 0.63.", "Holes, at the zone-boundary point k = (0, 1, 0): the conductivity mass is 1.6, and α uses ⟨√m⟩² = 2.0. Summed over the polar modes, α is 4.86, and with a mean phonon of 50 meV the length √(ħ/2mω) is 6.1 Å. The polaron is bound by 259 meV, and its mass is 13. With the band's anisotropy, the coupling is taken to add to the polaron's mass as α = 6.29 would in a round band. By direction and band, the masses run from about 0.86 to 12 or more, so one mass stands for them only roughly. The polaron's mass is unsure, since at so strong a coupling it rises steeply with any error in α, and the carrier may trap itself. None of these numbers for the holes counts as a value, since in r²SCAN another valley at a point near k = (0.59, 0.03, 0.5), or a flat stretch of the band, lies within 0.05 eV of their edge, and the model leaves that out."]}, "run_times": {"this_property": ["r²SCAN DFPT Γ-point phonons, permittivity and Born charges with their ground state (14 atoms, 36 k-points, further k-points of its own for the field's response): 1.8 min on 4 vCPUs (Intel Xeon Platinum 8488C).", "r²SCAN single point with band energies, 5 runs (14 atoms, 36 k-points): from 10 s (bands at 10 k-points) to 24 s (bands at 56 k-points) on 4 vCPUs (Intel Xeon), summing to 85 s.", "Together these used 13 vCPU-minutes."]}}